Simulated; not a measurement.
{"step": "the N vacancy + H₂ → 2 H on its cations, in a cell of charge +1", "site": "a vacancy of N", "place": "1.5 Å into the GaN from interface 1, the Ga face, (0001), of GaN under HfO₂", "stack": "HfO₂ on GaN(0001)", "series": ["the reactions of one N vacancy (at N124, a vacancy of N) in a stack of HfO₂ on GaN(0001), by the reagent"], "model": "The clean cell has 263 atoms and is 11.5 × 11.5 Å in the plane. It repeats 13 Å of GaN and 10 Å of amorphous HfO₂, with no vacuum. The cell is a periodic stack of 13 Å of GaN(0001), at its own r²SCAN lattice in the plane, and 10 Å of amorphous HfO₂, of about 9.7 g/cm³. The channel's two faces have 14 Ga–O, 12 N–Hf, 3 N–H and 1 Ga–H bonds. The film has just enough oxygen to close every shell. The learned potentials NEP89 and PET-MAD melted the film and cooled it over about 110 ps, with restraints that kept the faces' chosen bonds, the layers and a small dipole, and kept it from crystallising. It was chosen from several such quenches for a clean gap and a weak field in the channel, in r²SCAN. r²SCAN made and undid 12 defects in it, to let it settle, and relaxed its atoms and its period. A real interface has many local structures, and this is only one model.", "method": "Plane-wave PAW DFT in our DFT code, with waves that fade out about a cutoff of 510 eV and end at 561, the one k-point (¼, ¼, ¼) and 0.01 eV of Gaussian smearing. A model of springs sketched routes for this step, with its possible partners and the sides from which they meet. A learned potential followed those, and proposed 3 routes. The meta-GGA r²SCAN took a single point at each one's top, and relaxed the ends of each, with all atoms free in a fixed lattice. It ran a climbing-image nudged elastic band of five inner images on 3 of them, and the one with about the lowest top is given, with a preference for the named bonds and for low ends. The screened hybrid HSE06 then relaxed that route's ends and band again. The values in the double range-separated hybrid HISS are single points on HSE06's structures. A charge's periodic images are removed by this study's own solution of Komsa and Pasquarello's model for layered dielectrics. A band edge is the bulk's in the same functional, lined up by the potential in its layer. Every functional's start, top and end were solved with a search for lower electronic states. This is one step at one site of one model, and another mechanism can be lower. The energies have no vibrations, tunnelling or temperature.", "known_errors": "Against 10 measured activation energies of H₂'s reaction with dangling bonds and of the H's loss, with zero-point terms, HSE06 was 0.35 eV off on average (16% of their size). That missed our marks, but beat predicting no change between like cases. The others' mean misses were: HISS 0.36 eV (17%), r²SCAN 0.39 eV (18%). At the Si and Ge of a channel, its barriers counted from H₂ in the gas were on average 0.33 eV too low (21%), and its energies to free an H atom 0.48 eV too high (18%). Some of the measured barriers count from H₂ dissolved in the oxide, which could move that first error by 0.1 eV (6%) either way. Those are all in Si, SiGe, SiC or SiO₂, and no other material's, passivant's or step's energy was checked. In 162 cases drawn at random, a wider search from another seed found a top over 0.1 eV lower in r²SCAN for 11, by up to 1.05 eV (65% of its barrier). In 124 cases, VASP's r²SCAN barrier on the same structures differed by 0.01 eV on average (0.9%).", "notes": ["In HSE06 and r²SCAN the start reacted as it relaxed, so it was relaxed again with Ga142–H264, Ga138–H264 and Ga139–H265 held apart, at about a learned potential's distance. It is no minimum, and energies that count from it depend on that distance.", "In HSE06 and r²SCAN the program warned that the band's barrier is doubtful.", "In HSE06 and r²SCAN an atom over 5 Å away moves by over 0.4 Å between the ends, so the energies may include a change in the stack itself.", "In HSE06 and r²SCAN no point of the path is higher than its start, which stands for the top.", "In HSE06 the path from the start has to climb at least 0.38 eV out of a well past the top, which is more than its barrier. So no rate is given that way.", "In HSE06 the path passes a well of at least 0.38 eV, so it is more than one step, and only one of its tops was climbed.", "In HSE06 the path dips at least 0.18 eV under its end on that side of the top, so the barrier from that dip is higher.", "In r²SCAN the path from the start has to climb at least 0.40 eV out of a well past the top, which is more than its barrier. So no rate is given that way.", "In r²SCAN the path passes a well of at least 0.40 eV, so it is more than one step, and only one of its tops was climbed.", "In r²SCAN the path dips at least 0.14 eV under its end on that side of the top, so the barrier from that dip is higher.", "The two paths differ in whether Hf222–O235 and Ga139–H265 change, so some of the functionals' spread may come from that."], "conventions": "The reaction energy is the end's less the start's. Each is this route's own local minimum, with the reactants or the products side by side, and their lowest form can lie well under it. Atoms keep their numbers in the clean stack, but for added ones and the site's own H, which follow those, and z runs across the layers. Each near atom is given in one periodic image, so a bond may cross the cell's edge. An IAO charge is an atom's charge in our DFT code's intrinsic atomic orbitals. This thin cell's gap is wider than the bulk's, so it can hold a carrier on atoms that it would leave in a thick layer.", "bonds_in_HSE06": {"broken": ["Ga139–Ga142", "O164–Hf228", "Hf222–O234", "Hf222–O239", "H264–H265"], "formed": ["Ga109–H264", "Ga138–H265", "Ga142–H264", "O153–Hf222", "Hf204–H265", "Hf222–O235", "Hf226–O233"]}, "barrier_eV": {"HSE06": 0.0, "HISS": 0.0, "r²SCAN": 0.0}, "reverse_barrier_eV": {"HSE06": 1.94, "HISS": 2.11, "r²SCAN": 2.01}, "reaction_energy_eV": {"HSE06": -1.94, "HISS": -2.11, "r²SCAN": -2.01}, "agreement_of_the_functionals": {"spread_of_the_barrier": "0.00 eV, where HSE06's barrier is 0.00 eV", "all_give_the_reaction_energy_one_sign": true}, "paths": {"HSE06": {"distance_along_it_angstrom": [0.0, 1.16, 2.4, 3.0, 4.04, 5.15, 6.24], "uncorrected_energy_eV": [0.0, -0.25, -2.16, -2.14, -1.78, -1.84, -1.98], "lengths_angstrom": {"Ga109–H264": [2.07, 1.98, 1.66, 1.67, 1.69, 1.74, 1.76], "Ga138–H264": [2.46, 1.8, 1.69, 1.75, 2.21, 2.68, 2.7], "Ga138–H265": [2.3, 2.21, 2.78, 2.74, 2.4, 1.95, 1.76], "Ga139–Ga142": [2.85, 2.9, 3.28, 3.38, 3.55, 3.54, 3.56], "Ga139–H265": [2.74, 2.15, 1.71, 1.69, 1.59, 1.74, 1.98], "Ga142–H264": [2.51, 2.67, 2.72, 2.54, 2.05, 1.79, 1.8], "O153–Hf222": [3.42, 3.63, 3.76, 3.61, 3.3, 2.73, 2.14], "O164–Hf228": [2.6, 2.61, 2.63, 2.62, 2.59, 2.64, 3.03], "Hf204–H265": [3.94, 3.51, 3.01, 2.69, 2.26, 2.24, 2.2], "Hf222–O234": [2.41, 2.39, 2.38, 2.39, 2.4, 2.62, 2.95], "Hf222–O235": [2.83, 2.8, 2.79, 2.81, 2.8, 2.7, 2.35], "Hf222–O239": [2.28, 2.27, 2.27, 2.27, 2.28, 2.61, 3.29], "Hf226–O233": [3.25, 3.26, 3.26, 3.14, 3.14, 3.1, 2.79], "H264–H265": [0.77, 0.94, 1.8, 1.84, 1.85, 2.01, 2.07]}}, "r²SCAN": {"distance_along_it_angstrom": [0.0, 1.08, 2.27, 2.86, 3.91, 5.08, 6.28], "uncorrected_energy_eV": [0.0, -0.29, -2.15, -2.19, -1.79, -1.9, -2.05], "lengths_angstrom": {"Ga109–H264": [2.05, 1.96, 1.66, 1.66, 1.67, 1.73, 1.75], "Ga138–H264": [2.46, 1.83, 1.69, 1.72, 2.06, 2.68, 2.7], "Ga138–H265": [2.31, 2.24, 2.76, 2.78, 2.42, 1.97, 1.77], "Ga139–Ga142": [2.84, 2.9, 3.28, 3.36, 3.56, 3.54, 3.55], "Ga139–H265": [2.74, 2.16, 1.7, 1.68, 1.59, 1.71, 1.94], "Ga142–H264": [2.51, 2.64, 2.7, 2.61, 2.18, 1.78, 1.79], "O153–Hf222": [3.37, 3.57, 3.7, 3.6, 3.28, 2.77, 2.14], "O164–Hf228": [2.59, 2.6, 2.61, 2.63, 2.59, 2.56, 2.97], "Hf204–H265": [3.93, 3.52, 3.02, 2.77, 2.27, 2.24, 2.21], "Hf222–O234": [2.4, 2.39, 2.38, 2.38, 2.42, 2.61, 2.98], "Hf222–O239": [2.3, 2.29, 2.29, 2.31, 2.32, 2.55, 3.28], "Hf226–O233": [3.29, 3.29, 3.29, 3.16, 3.11, 3.12, 2.75], "H264–H265": [0.77, 0.95, 1.8, 1.85, 1.84, 2.02, 2.08]}}}, "hydrogen's_vibrations_in_r²SCAN": {"moving_atoms_with_all_others_held": ["H264", "H265"], "harmonic_modes_per_cm": {"start": [359, 644, 693, 889, 1000, 3711], "top": [359, 644, 693, 889, 1000, 3711], "end": [653, 679, 998, 1161, 1347, 1368]}, "zero_point_energy_to_add_eV": {"barrier": {"H": 0.0, "D": 0.0}, "reverse_barrier": {"H": 0.067, "D": 0.048}, "reaction_energy": {"H": -0.067, "D": -0.048}}}, "electrons_in_HSE06": {"gap of GaN, eV": 3.21, "start": {"iao_charges": {"H264": 0.04, "H265": 0.04, "Ga142": 0.66, "Ga138": 0.95, "Ga139": 0.53, "Ga109": 0.86}, "localised orbitals over the valence edge of GaN": [{"eV": 0.7, "spin": "both", "filling": 1.0, "largest_shares": {"Ga139": 0.21, "Ga142": 0.14, "H265": 0.1, "N125": 0.07}}, {"eV": 4.15, "spin": "both", "filling": 0.0, "largest_shares": {"Ga142": 0.09, "H265": 0.08, "Ga109": 0.06, "Ga139": 0.05}}]}, "top": {"iao_charges": {"H264": 0.04, "H265": 0.04, "Ga142": 0.66, "Ga138": 0.95, "Ga139": 0.53, "Ga109": 0.86}, "localised orbitals over the valence edge of GaN": [{"eV": 0.7, "spin": "both", "filling": 1.0, "largest_shares": {"Ga139": 0.21, "Ga142": 0.14, "H265": 0.1, "N125": 0.07}}, {"eV": 4.15, "spin": "both", "filling": 0.0, "largest_shares": {"Ga142": 0.09, "H265": 0.08, "Ga109": 0.06, "Ga139": 0.05}}]}, "end": {"iao_charges": {"H264": -0.18, "H265": -0.22, "Ga142": 0.86, "Ga138": 0.86, "Ga139": 0.91, "Ga109": 0.79}, "localised orbitals over the valence edge of GaN": [{"eV": 3.79, "spin": "both", "filling": 0.0, "largest_shares": {"H264": 0.07, "Ga138": 0.05, "Ga109": 0.04, "H265": 0.04}}]}}, "ends_in_HSE06": {"start": [{"atom": "H264", "bonds_angstrom": {"H265": 0.772}}, {"atom": "H265", "bonds_angstrom": {"H264": 0.772}}, {"atom": "Ga142", "bonds_angstrom": {"O157": 1.898, "N129": 1.925, "N128": 2.013, "Ga139": 2.85}, "bond_angles_degrees": [91.8, 96.1, 105.3, 108.2, 111.7, 140.6]}, {"atom": "Ga138", "bonds_angstrom": {"O153": 1.735, "N133": 1.864, "N123": 1.879}, "bond_angles_degrees": [102.6, 126.0, 130.9]}, {"atom": "Ga139", "bonds_angstrom": {"O154": 1.927, "N125": 1.941, "N134": 2.014, "Ga142": 2.85}, "bond_angles_degrees": [90.2, 94.8, 102.3, 105.8, 107.4, 148.7]}, {"atom": "Ga109", "bonds_angstrom": {"N94": 1.875, "N97": 1.884, "N93": 1.903}, "bond_angles_degrees": [117.8, 118.2, 119.7]}], "end": [{"atom": "H264", "bonds_angstrom": {"Ga109": 1.763, "Ga142": 1.799}, "bond_angles_degrees": [135.0]}, {"atom": "H265", "bonds_angstrom": {"Ga138": 1.759, "Hf204": 2.197}, "bond_angles_degrees": [102.9]}, {"atom": "Ga142", "bonds_angstrom": {"H264": 1.799, "O157": 1.862, "N129": 1.891, "N128": 1.904}, "bond_angles_degrees": [99.7, 100.5, 107.2, 113.4, 116.0, 118.5]}, {"atom": "Ga138", "bonds_angstrom": {"H265": 1.759, "O153": 1.859, "N123": 1.912, "N133": 1.933}, "bond_angles_degrees": [84.4, 90.9, 97.1, 113.2, 137.5, 138.4]}, {"atom": "Ga139", "bonds_angstrom": {"O154": 1.816, "N134": 1.87, "N125": 1.891}, "bond_angles_degrees": [107.5, 117.1, 122.6]}, {"atom": "Ga109", "bonds_angstrom": {"H264": 1.763, "N97": 1.902, "N94": 1.91, "N93": 1.915}, "bond_angles_degrees": [94.4, 108.6, 111.0, 111.1, 114.8, 115.6]}]}, "near_atoms_in_HSE06_angstrom": {"start": {"H265": [0.0, 0.0, 0.0], "H264": [0.44, -0.5, -0.39], "Ga109": [-0.48, 0.6, -1.87], "Ga142": [1.15, 1.27, 1.25], "Ga138": [-1.02, -1.65, 1.23], "N128": [2.46, -0.12, 0.6], "N93": [-0.96, -1.23, -2.12], "N123": [0.44, -2.56, 0.49], "N97": [1.3, 1.14, -2.11], "Ga139": [-1.62, 1.89, 1.13], "O153": [-0.36, -0.99, 2.69], "Ga108": [0.41, -2.5, -1.47], "Ga113": [2.58, -0.15, -1.39], "Ga141": [2.14, -1.94, 1.35], "N133": [-2.78, -1.69, 0.59], "N94": [-1.83, 1.89, -2.08], "N129": [1.77, 2.94, 0.52], "N96": [2.15, -1.92, -2.08], "O157": [1.17, 1.41, 3.14], "N134": [-3.49, 1.34, 0.63], "Hf204": [-0.66, 0.57, 3.84], "N125": [-1.35, 3.7, 0.47], "O154": [-1.65, 2.16, 3.04], "Ga143": [0.42, 4.2, 1.05], "Ga149": [-4.14, -0.37, 1.32], "Ga78": [-0.94, -1.22, -4.1], "Ga82": [1.33, 1.14, -4.09], "Ga137": [0.07, -4.36, 1.05], "N64": [-0.49, 0.61, -4.63], "Ga79": [-1.83, 1.91, -4.07], "Ga148": [-3.17, -3.56, 1.01], "Ga147": [3.51, 3.46, 1.23], "O164": [-4.71, -0.37, 3.1], "Ga150": [-4.85, 2.64, 1.31], "Ga136": [-2.64, 4.9, 1.26], "Hf222": [1.77, -1.93, 5.19], "O235": [-0.79, -3.15, 5.12], "Hf228": [4.48, -1.22, 4.0], "O234": [0.32, -2.32, 7.07], "O239": [2.27, -0.86, 7.13], "O233": [-0.28, -3.28, 9.36], "Hf226": [2.12, -5.47, 9.61]}, "top, those over 0.1 Å from the start": {}, "end, those over 0.1 Å from the start": {"H265": [-1.27, 0.27, 1.72], "H264": [-0.04, 0.8, 0.14], "Ga109": [-0.38, 0.64, -1.58], "Ga142": [1.42, 1.19, 1.11], "Ga138": [-0.91, -1.42, 1.4], "N128": [2.61, -0.17, 0.51], "N93": [-0.88, -1.15, -2.03], "N123": [0.45, -2.43, 0.51], "Ga139": [-2.02, 2.06, 1.3], "O153": [-0.11, -1.37, 3.08], "Ga113": [2.66, -0.16, -1.46], "Ga141": [2.23, -1.97, 1.16], "N133": [-2.67, -1.69, 0.65], "O157": [1.08, 1.32, 2.94], "N134": [-3.6, 1.35, 0.59], "Hf204": [-0.74, 0.51, 3.83], "Ga78": [-0.89, -1.17, -4.03], "Ga137": [0.09, -4.27, 1.1], "O164": [-4.56, -0.27, 3.06], "Hf222": [1.28, -2.09, 4.54], "O235": [-0.74, -3.11, 5.2], "Hf228": [4.26, -1.35, 4.04], "O234": [0.2, -2.16, 7.28], "O239": [2.35, -0.62, 7.28], "O233": [-0.18, -3.71, 9.29], "Hf226": [2.07, -5.34, 9.6]}}, "other_routes_in_r²SCAN": ["Its top lies 0.12 eV over the given one's.", "Its top lies 0.14 eV over the given one's."], "run_times": ["r²SCAN relaxation in our DFT code (263 atoms): 176 s on 16 vCPUs (AMD EPYC).", "r²SCAN single point with a search for lower states in our DFT code, 3 runs (263 to 264 atoms): 182 to 436 s each on 32 vCPUs (AMD EPYC, AMD EPYC 9755).", "sketches of the reaction's routes from a model of springs: 4 s on 2 vCPUs (AMD EPYC).", "searches for saddles and their ends with a learned potential, and not DFT (264 atoms): 24 s on one shared H100.", "r²SCAN single point in our DFT code, 3 runs (264 atoms): 106 to 308 s each on 16 vCPUs (Intel Xeon).", "r²SCAN relaxation of a reaction's end in our DFT code, 7 runs (264 atoms): 192 to 936 s each on 16 vCPUs (AMD EPYC, Intel Xeon, Intel Xeon 6975P-C).", "r²SCAN elastic band in our DFT code, 3 runs (264 atoms): 610 to 1,181 s each on 32 vCPUs (AMD EPYC, Intel Xeon).", "HSE06 relaxation in our DFT code (263 atoms): 33 s on one H200.", "HSE06 single point with a search for lower states in our DFT code (263 atoms): 1,140 s on 32 vCPUs (AMD EPYC).", "HSE06 relaxation of a reaction's end in our DFT code (264 atoms): 35 s on one H100.", "HSE06 relaxation of a reaction's end in our DFT code, 2 runs (264 atoms): 612 to 1,121 s each on 32 vCPUs (AMD EPYC, Intel Xeon).", "HSE06 elastic band in our DFT code (264 atoms): 93 s on one H100.", "HSE06 single point with a search for lower states in our DFT code, 2 runs (264 atoms): 61 s each on one H100.", "HISS single point with a search for lower states in our DFT code, 2 runs (264 atoms): 77 s each on one H100.", "HISS single point with a search for lower states in our DFT code (263 atoms): 1,463 s on 32 vCPUs (AMD EPYC).", "r²SCAN displacements of hydrogen in our DFT code, 2 runs (264 atoms): 1,000 to 1,640 s each on 16 vCPUs (Intel Xeon)."]}